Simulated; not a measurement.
{"formula": "CsNp2Se6", "space_group": "C2/m", "property": "electric field gradients and quadrupole couplings", "method": {"name": "r²SCAN+rVV10", "program": "dft", "known_error": "In our tests on 74 crystals, none a known magnet or with a U, 83 quadrupole couplings lay typically 10% from the measured ones, but small ones can be far off, and in four salts with nearly degenerate d orbitals Fe's Mössbauer splittings were mostly 1.6 to 3 times too large."}, "notes": ["The gradients are for atoms at rest. Vzz is the tensor's principal value of largest size. A coupling is the size of eQVzz/h, for the isotope's tabulated quadrupole moment Q (Stone, IAEA, INDC(NDS)-0833, 2021). A site's number counts its element's sites in the structure's order.", "Spin–orbit coupling is left out, which can move the gradients at and beside Np. In our tests it moved some heavy elements' by next to nothing, and Bi's in Bi₂Se₃ by over half.", "The gradients are those of the magnetic state, whose order, uneven filling of the orbitals or slight distortion can give a site a gradient or an asymmetry that the structure's symmetry forbids. Where it makes a site's atoms differ, the largest is given. An NQR line leaves out the hyperfine field of that order, which would split it.", "The remaining notes are on the crystal's structure and ground state.", "A partly filled 5f shell has several states in r²SCAN, and a calculation can end in one that is up to 0.1 eV per atom above the lowest, with another gap and another ranking of the magnetic orders. An order of the 5f electrons can distort a crystal far more here than it really does: in our tests it strained a cubic one by 3.5%.", "The ground state's moments on neptunium are the spins alone, without the orbital moments that spin–orbit coupling brings. The real moments on neptunium, and their order, may be quite different, or they may vanish.", "r²SCAN puts the filled 5f levels of neptunium too high and the empty ones too low, which can close a gap, and then makes its magnetic order unreliable.", "r²SCAN+rVV10 can give a metal moments that are too large, or that the real one lacks, and can choose the wrong order."], "caution": "Some of these results are doubtful; see the notes after them.", "structure": {"cell": {"a": 23.76, "b": 4.179, "c": 5.623, "beta": 94.39}, "sites": [["Cs", "2a", 0, 0, 0], ["Np", "4i", 0.1894, 0, 0.2323], ["Se", "4i", 0.2255, 0, 0.739], ["Se", "4i", 0.3777, 0, 0.0288], ["Se", "4i", 0.3937, 0, 0.6144]], "relaxed_in": "r²SCAN+rVV10", "starting_structure": "a calculated one from the Materials Project"}, "values": {"sites": {"Cs": {"Vzz_1e21_V_per_m2": -8.86, "asymmetry": 0.11, "Vzz_axis": "at 37° to its shortest bond (to Se)", "isotope": "133Cs", "quadrupole_coupling_size_MHz": 0.735, "highest_NQR_line_MHz": 0.157}, "Np": {"Vzz_1e21_V_per_m2": null}, "Se1": {"Vzz_1e21_V_per_m2": 2.9, "asymmetry": 0.35}, "Se2": {"Vzz_1e21_V_per_m2": 54.7, "asymmetry": 0.03}, "Se3": {"Vzz_1e21_V_per_m2": 54.0, "asymmetry": 0.0}}}, "ground_state": {"method": "r²SCAN+rVV10", "program": "dft", "energy_above_hull_meV_per_atom": 16, "magnetic_order": "ferromagnetic", "kind_of_order_is_decided_in_this_method": false}, "notes_on_the_results": {"notes": ["In 10²¹ V/m², Vzz comes out as +11.8 (asymmetry 0.05) at Np. That isn't given as a value, since the f shell may be partly filled, and this calculation can't be relied on for which of its orbitals are filled.", "At Se1, Se2 and Se3, a coarser mesh of k-points may change the gradient by up to a quarter, or by 0.04 × 10²¹ V/m² where it is small.", "The remaining notes are on the crystal's structure and ground state.", "The crystal's relaxation began in space group Immm with 9 atoms in the primitive cell, and didn't keep that symmetry.", "The crystal lies 16 meV per atom above another structure of this formula, one built by analogy with a form of KNp₂Se₆, in space group Immm.", "The magnetic order is undecided, since an order that lay near or below parallel spins in rougher runs has no final run on this structure."]}, "run_times": {"this_property": ["r²SCAN+rVV10 single point with electric field gradients, 2 runs (18 atoms, spin-polarised): 8.0 min (150 k-points) and 9.7 min (360 k-points) on 16 vCPUs (Intel Xeon)."]}}